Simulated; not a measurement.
{"formula": "Ca2LaYS4", "space_group": "P2/m", "property": "Bader charges", "method": {"name": "r²SCAN, with Bader's analysis of the density", "program": "our DFT code", "known_error": "In our tests on over 100 crystals, our DFT code's and VASP's mean charges of an element differed by 0.01 e in the median, and by about 0.3 e at most, in perchlorates, where our DFT code's match a calculation with all the electrons."}, "notes": ["A Bader charge is not an oxidation state: in a salt it's usually smaller, and in an alloy it also counts how the atoms share the space.", "Our own script averages the atoms' charges, and gives any maximum of the density on a bond between two like atoms of a non-metal or metalloid to those atoms.", "Electrons between the atoms, as in an electride, count as an atom's unless the density has a maximum there."], "structure": {"cell": {"a": 6.955, "b": 4.002, "c": 7.03, "beta": 109.12}, "sites": [["Ca", "1a", 0, 0, 0], ["Ca", "1e", 0.5, 0.5, 0], ["La", "1f", 0, 0.5, 0.5], ["Y", "1g", 0.5, 0, 0.5], ["S", "2m", 0.2624, 0, 0.7573], ["S", "2n", 0.2595, 0.5, 0.2502]], "relaxed_in": "r²SCAN", "starting_structure": "a calculated one from the Alexandria database"}, "values": {"mean_charges_e": {"Ca": 1.45, "La": 1.61, "Y": 1.82, "S": -1.59}, "mean_basin_volumes_Å3": {"Ca": 13.3, "La": 22.0, "Y": 15.9, "S": 30.1}}, "ground_state": {"method": "r²SCAN", "program": "our DFT code", "energy_above_hull_meV_per_atom": 52, "magnetic_order": "none"}, "run_times": {"this_property": ["Our DFT code, r²SCAN single point with Bader charges (8 atoms, 432 k-points): 10 s on 16 vCPUs (AMD EPYC)."]}}